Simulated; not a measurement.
{"formula": "Nb2WCr", "space_group": "P4/mmm", "property": "magnetic ground state among collinear orders", "method": {"name": "r²SCAN", "program": "dft", "known_error": "On metals of V to Ni other than oxides and halides in our tests, it told rightly whether a magnet has a net moment or is an antiferromagnet in 82 of 96, made strong magnets' net moments 14% too large on average, and gave moments to 13 of 22 that have no magnetic order. Its competing phases and elements may have used any of our builds. Put on one zero, their energies agreed within 0.13 meV per atom in nine of ten, but about one magnetic run in fifty ended in another state."}, "notes": ["The moments are spins alone, and a site's is that within a sphere whose radius is about 0.4 of its atom's shortest bond.", "The values with spin–orbit coupling rest on a further run, with no atom moved and the spins started along c. All the others leave it out.", "r²SCAN puts the magnetic metals Cr, Fe and Co too low in energy beside many of their compounds, so one that has been made can seem unstable, most of all where that element is among its competing phases.", "Plain r²SCAN's moments in the antiferromagnetic metals that we tested were about right where the measured ones are large, but 1 to 2 μB too high where those are about 2 μB or less. Plain r²SCAN also gives moments, small or large, to many metals that have no magnetic order."], "caution": "Some of these results are doubtful; see the notes after them.", "values": {"magnetic_order": "antiferromagnetic", "kind_of_order_is_decided_in_this_method": true, "net_moment_μB_per_formula_unit": 0.0, "site_moments_μB": {"Nb": [0.25, -0.25], "Cr": [1.18, -1.18]}, "with_spin_orbit": {"sizes_of_spin_moments_μB": {"Nb": 0.25, "Cr": 1.22}}, "without_it_on_the_same_k_points": {"sizes_of_spin_moments_μB": {"Nb": 0.26, "Cr": 1.25}}, "list_of_orders": [{"order": "the ground state's order (spins opposed in none of the Cr–Cr pairs at 3.16 Å and 1/3 at 6.32 Å)", "energy_meV_per_magnetic_atom": -11.1}, {"order": "spins opposed in half of the Cr–Cr pairs at 3.16 Å and none at 6.32 Å (0.7 μB on Cr)", "energy_meV_per_magnetic_atom": -2.3}, {"order": "no moments", "energy_meV_per_magnetic_atom": -0.3}, {"order": "parallel spins (0.2 μB on Cr)", "energy_meV_per_magnetic_atom": 0}]}, "structure": {"cell": {"a": 3.17, "c": 6.347}, "sites": [["Nb", "2g", 0, 0, 0.2566], ["W", "1c", 0.5, 0.5, 0], ["Cr", "1d", 0.5, 0.5, 0.5]], "relaxed_in": "r²SCAN", "starting_structure": "a calculated one from the Alexandria database"}, "ground_state": {"method": "r²SCAN", "program": "dft", "energy_above_hull_meV_per_atom": 124}, "notes_on_the_results": {"notes": ["By their coarse meshes of k-points, the list's energies can be several meV off.", "Spins are parallel out to 4.48 Å, and opposed in 1/3 of the Cr–Cr pairs at 6.34 Å and in half at 7.09 Å. The spins form alternating (001) layers, 6.3 Å apart.", "This is the lowest state found from 13 collinear starts. The list's distances and energies, per Cr, are from rougher runs with fewer k-points, on the structure relaxed from parallel spins. With the two compared states relaxed and with the full k-points, this state lies 16.3 meV per Cr below parallel spins."]}}